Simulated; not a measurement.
{"formula": "Ca2B6O11", "space_group": "P2_1/c", "property": "point defect", "of": {"defect": "Ge on B's site", "site": ["B", "4e", 0.0092, 0.2495, 0.9881]}, "method": {"name": "r²SCAN supercell at one k-point, searched from several starting structures in PBEsol, corrected for its size, and set against HSE06's band edges", "program": "VASP 6.6.1, with our DFT code for the band edges and the permittivity, and pydefect 0.10.1 for the correction"}, "notes": ["Only the nearest neighbours are listed, so longer bonds may be left out.", "The remaining notes are on the crystal's structure and ground state.", "The gap in r²SCAN is typically 20 to 30% too narrow, by our tests."], "caution": "Some of these results are doubtful; see the notes after them.", "structure": {"cell": {"a": 8.568, "b": 10.724, "c": 8.631, "beta": 111.31}, "sites": [["Ca", "4e", 0.0251, 0.0085, 0.2814], ["Ca", "4e", 0.4157, 0.1615, 0.6406], ["B", "4e", 0.0092, 0.2495, 0.9881], ["B", "4e", 0.196, 0.237, 0.3073], ["B", "4e", 0.24, 0.6157, 0.6212], ["B", "4e", 0.2852, 0.6554, 0.1006], ["B", "4e", 0.287, 0.0635, 0.9599], ["B", "4e", 0.4163, 0.08, 0.267], ["O", "4e", 0.0709, 0.1988, 0.1543], ["O", "4e", 0.0803, 0.6527, 0.6261], ["O", "4e", 0.1142, 0.6351, 0.0287], ["O", "4e", 0.1437, 0.195, 0.4448], ["O", "4e", 0.2199, 0.5506, 0.463], ["O", "4e", 0.2239, 0.1241, 0.8075], ["O", "4e", 0.326, 0.5352, 0.7647], ["O", "4e", 0.3458, 0.7264, 0.6376], ["O", "4e", 0.362, 0.1803, 0.3462], ["O", "4e", 0.3983, 0.5582, 0.1378], ["O", "4e", 0.3997, 0.1189, 0.0959]], "relaxed_in": "r²SCAN", "starting_structure": "a calculated one from the Materials Project"}, "values": {"stable_charges": null, "transition_levels": null, "formation_energy_with_fermi_level_at_valence_band_top_eV": null, "formation_energy_with_fermi_level_in_mid_gap_eV": null}, "ground_state": {"method": "r²SCAN", "program": "our DFT code", "energy_above_hull_meV_per_atom": 0, "magnetic_order": "none"}, "notes_on_the_results": {"notes": ["Charges from +1 to −3 were calculated, in a supercell of 76 atoms whose images lie 8.6 Å apart. There, at one mean-value k-point, away from Γ, VASP relaxed 22 defect structures with PBEsol, and then, with r²SCAN, the best at each charge that the defect held. A relaxation stops, often at its first step in the second functional, once it is predicted to gain under 4 meV more in the first or 8 meV in the second, and that gain is counted. One that runs out of steps may have up to 50 meV left. The size correction (after Kumagai and Oba) uses a static permittivity of 6.6 to 7.3 by axis. Of three sites it is on the one that is lowest at a charge of +1, by 0.50 and 0.96 eV in PBEsol. Its other charges were started only there, and on another site its levels may differ. Of the six sites that B has, only three were calculated.", "The band edges are HSE06's, by our DFT code, 7.5 eV apart. Aligned by the mean electrostatic potential, HSE06's valence-band top lies 0.86 eV below r²SCAN's, and its conduction-band bottom 0.35 eV above r²SCAN's, whose gap is 6.31 eV with the supercell's settings. Unless it is said below, a deep level stays put while those edges move, so its depth changes by that edge's shift.", "The defect's levels aren't settled, since at a charge of −3 the whole cell rearranged. Started from the same rearrangement, the perfect supercell gains nothing that matters in PBEsol, so the rearrangement is the defect's own, and reaches too far for this cell.", "The study goes on without counting those runs of the defect, so none of the numbers below is settled. As the Fermi level rises through the gap, the defect's charge goes from +1 to −1, then −3. (+1/−1) lies 4.33 eV above the valence-band top and 3.19 eV below the conduction-band bottom. It takes more than one electron at once, but there the charge 0 lies 0.07 eV higher, so near that a negative U isn't shown. (−1/−3) lies 6.97 eV above the valence-band top and 0.55 eV below the conduction-band bottom. It takes more than one electron at once, but there the charge −2 lies 0.04 eV higher, so near that a negative U isn't shown. A missing state could only deepen the donor level.", "At a charge of +1, it has 4 O at 1.72 to 1.80 Å, where B had 4 O at 1.44 to 1.60 Å. At a charge of −1, it has 3 O at 1.86 to 1.90 Å, where B had 4 O at 1.44 to 1.60 Å (of which 1 O is now 2.32 Å away), and lies 0.6 Å off the site, and 2 O atoms have moved 0.8 to 0.9 Å away from the defect's site. At a charge of −3, it has 3 O at 1.83 to 1.94 Å, where B had 4 O at 1.44 to 1.60 Å (of which 1 O is now 2.40 Å away), and lies 0.6 Å off the site, and 2 O atoms have moved 0.7 to 1.0 Å away from the defect's site.", "Formation energy, not settled: 2.09 eV with the Fermi level in mid-gap (−1.67 eV at the valence-band top and −1.63 eV at the conduction-band bottom), under the conditions of growth that favour the defect most, with chemical potentials, counted from the elements at 0 K, of 0.00 eV for Ge and −2.45 eV for B, in equilibrium with elemental Ge, solid GeO₂ from the Materials Project and solid Ca₁₀Ge₁₆B₆O₅₁ from the Materials Project. Where the energy is below zero, the defect would form until it had moved the Fermi level.", "At a charge of −1 the defect can capture a hole from the valence-band top, which frees 4.26 eV. Its luminescence isn't settled, since its levels aren't, so these numbers are only for information. The atoms then move, by 3.2 amu^½ Å in mass-weighted distance, and give 1.68 eV to phonons, so the emission peaks at 2.58 eV. Of that relaxation, 0.45 eV is the correction for the cell's size, mostly for the ions' polarisation beyond it. The motion and its forces are only those within the cell. By the forces that set off that motion, the phonons' mean energy is 67 meV, and so the Huang–Rhys factor is 25. That makes the band 0.79 eV wide at half its height in the cold, and 0.85 eV at 300 K. The two states' parabolas cross 1.00 eV up, which is the classical barrier to capture without light. Any error in HSE06's gap passes into these energies. This capture is at the level (0/−1), 4.26 eV above the valence-band top and 3.26 eV below the conduction-band bottom. That isn't among the levels above, since the state at a charge of 0 misses being stable by 0.07 eV where it comes nearest. In that state, with one unpaired electron and 84% of the atoms' spin on one Ge and two O, it has 4 O at 1.81 to 2.01 Å, where B had 4 O at 1.44 to 1.60 Å, and lies 0.4 Å off the site.", "At a charge of −3 at least one starting structure didn't settle, or rearranged the whole cell, and is left out.", "These further numbers aren't settled. Another state at a charge of −3 isn't counted, since the whole cell rearranged. If it is counted, then by r²SCAN's own states, at +1, 0, −1, −2 and −3, (−1/−3) lies 1.25 eV below the conduction-band bottom."], "on_the_method": {"known_error": "Twenty donors' levels were 0.15 eV from measured ones on average, but the seven deeper than 0.1 eV were 0.4 off and the worst 1.4; formation energies were 0.5 eV off for Schottky and Frenkel pairs, nearly all in halides, and a like calculation of neutral oxygen vacancies was 0.8 eV off."}}, "run_times": {"this_property": ["Our DFT code, r²SCAN single point (76 atoms, 16 k-points): 23 s on 16 vCPUs (Intel Xeon).", "Our DFT code, HSE06 single point (76 atoms, 8 k-points): 2.4 min on 32 vCPUs (Intel Xeon).", "Our DFT code, r²SCAN single point with band energies (76 atoms, 36 k-points, bands at 4 k-points): 23 s on 16 vCPUs (Intel Xeon).", "Our DFT code, r²SCAN DFPT Γ-point phonons, permittivity and Born charges with their ground state (76 atoms, 16 k-points, further k-points of its own for the field's response): 12 min on 16 vCPUs (Intel Xeon).", "pydefect, finite-size charge corrections, 25 runs: 1 to 4 s each on 4 vCPUs (AMD EPYC), summing to 64 s.", "Its runs, timed or not, include those on the perfect crystal, and any on an element, but not those behind its hull of competing phases."]}}